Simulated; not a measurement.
{"step": "SiCl* → Cl* + Si*", "face": "TiSi(210)", "about": "Part of a network of reactions for the thermal atomic layer deposition of TiSi on itself. The slab was cut from the crystal at rev-vdW-DF2's lattice (a = 6.520, b = 3.632, c = 4.994 Å), and is 8.2 Å thick, with its lowest 56% of atoms held and Si outermost. In rev-vdW-DF2 it had the lowest surface energy of 38 endings of 9 low-index faces that aren't polar, each in its smallest cell, at chemical potentials midway between those of the film's equilibria with its two neighbouring solids. In rev-vdW-DF2's tests of this slab with Cl, CO and an adatom, a finer k-mesh than the energies' moved an energy of adsorption by up to 0.005 eV (0.3%), a wider cell (where the site was the same) by 0.006 eV (0.4%), and more held layers by 0.03 eV (1.6%), where the percentages are of those energies' mean size.", "method": "Plane-wave PAW DFT in our DFT code. rev-vdW-DF2 made the structures and vibrations, from starts that learned potentials proposed, and r²SCAN+rVV10, optB88-vdW and RPBE are single points on those structures. optB88-vdW is close kin to rev-vdW-DF2, so their agreement shows little, and RPBE has no dispersion, so it binds large fragments too weakly. A star marks what is adsorbed. Each fragment is alone in its cell on a clean face, where a film that grows is crowded and rough. Energies are electronic, with no zero-point energy unless they say so. The slab is Ti32Si32, with its lowest 36 atoms held, in a cell of 0.97 nm² by 22.5 Å, with a dipole correction. Its k-mesh is 2×2 shifted for structures and 3×3 shifted for energies, which are extrapolated from a Gaussian smearing of 0.2 eV. Each energy had a search for lower electronic states. rev-vdW-DF2's also tested for a magnet, and the other methods have spin only where it found one. Wavenumbers are with the slab held still, so by the reduced mass the stretch of a bond to one of its atoms is too low, by up to about half where that atom is much the lighter. Reactants and products are each at their lowest found, and apart, from runs that aren't among those timed here. Atoms count as bonded within 1.22 times the sum of their covalent radii plus 0.1 Å, and hollows of different stacking aren't told apart.", "search": "The learned potential PET-MAD began 18 scans and 40 guesses with the bonds half made, and refined the lowest, which it also tried at 24 other places. Another learned potential climbed from 32 copies of the lowest tops. DFT tried 3 of the lowest paths, and a lower one may exist. Moves between sites and conformers are taken to be faster than the step. One calculator jumped between all these structures, which is the likely cause of any warning on its trajectory's energy.", "known_errors": ["Against 15 barriers of small molecules on Ru, Rh, Ir and NiAl, derived from measurements (three are those of functionals that match molecular beams, one of them RPBE), the mean absolute error was 0.41 eV (46% of the mean size) in rev-vdW-DF2, 0.50 (55%) in r²SCAN+rVV10, 0.35 (39%) in optB88-vdW and 0.16 (18%) in RPBE. On average rev-vdW-DF2 put the 7 from the gas 0.56 eV (77%) too low, the 5 splittings on the surface 0.29 eV (31%) too low and the 3 recombinations 0.28 eV (22%) too high. In rev-vdW-DF2, 29 differences between them of over 0.2 eV (0.87 on average) were 58% off, and 86% had the right sign. So rev-vdW-DF2 missed our pass mark (0.2 eV and 25%, with differences under 50% off and 85% right in sign). RPBE met it. Trends between faces are barely tested. No measured case had a halogen, a precursor or a large ligand, or was on Mo or a silicide.", "A random 162 steps were searched again on PET-MAD alone, about three times as hard and from another seed. In rev-vdW-DF2 its top was over 0.1 eV lower (about 14% of a typical barrier) in 24, and that much higher in 11. Only 10 of the lower ones were converged saddles that lead to the products, and those were at most 0.5 eV lower.", "As a test of the program alone, VASP made r²SCAN+rVV10 single points on the same structures for 1099 steps of smaller fragments without spin. Its barriers differed from our DFT code's by a mean 0.004 eV (0.6% of their mean size), and by at most 0.03."], "outcome": "The top is a saddle that was converged on DFT's forces, with a negative curvature along its mode. DFT relaxations from its two sides gave the structures before and after it. Those could stop at 0.05 eV/Å, so either may be a shelf and no true minimum.", "top_above_the_reactants_eV": {"rev-vdW-DF2": 0.12, "r²SCAN+rVV10": 0.16, "optB88-vdW": 0.14, "RPBE": 0.16, "range": "0.04 eV, 28% of their mean size (0.04 eV without RPBE)"}, "reaction_energy_eV": {"rev-vdW-DF2": -0.25, "r²SCAN+rVV10": -0.33, "optB88-vdW": -0.25, "RPBE": -0.32, "range": "0.08 eV, 28% of their mean size (0.08 eV without RPBE)", "signs": "agree"}, "rates": {"about": "By transition-state theory, at kT/h over the highest in free energy of the top and the two sides, with no tunnelling, diffusion or count of equivalent paths. Where two fragments meet, a constant is per site, and is to be multiplied by both coverages. The adsorbate's atoms vibrate harmonically on a rigid slab, with imaginary modes and those under 50 cm⁻¹ raised to that, which understates the entropy of what is loosely bound.", "°C": [200, 300, 400], "forward": {"rev-vdW-DF2_zero_point_change_to_the_top_eV": -0.02, "rev-vdW-DF2_prefactor_over_the_top_at_300_°C_per_s": "5.7e+12", "log10_rate_constant_per_s": {"rev-vdW-DF2": [11.6, 11.8, 12.0], "r²SCAN+rVV10": [11.2, 11.5, 11.7], "optB88-vdW": [11.4, 11.7, 11.8], "RPBE": [11.2, 11.5, 11.7], "range": [0.4, 0.3, 0.3], "range_without_RPBE": [0.4, 0.3, 0.3]}}, "backward": {"rev-vdW-DF2_zero_point_change_to_the_top_eV": -0.01, "rev-vdW-DF2_prefactor_over_the_top_at_300_°C_per_s": "2.0e+12", "log10_rate_constant_per_s": {"rev-vdW-DF2": [8.4, 9.1, 9.6], "r²SCAN+rVV10": [7.1, 8.0, 8.7], "optB88-vdW": [8.2, 9.0, 9.5], "RPBE": [7.2, 8.1, 8.7], "range": [1.3, 1.1, 0.9], "range_without_RPBE": [1.3, 1.1, 0.9]}}}, "in_rev-vdW-DF2": {"apart": {"SiCl*": "Si to 1 Si and 2 Ti; Cl to 1 Ti", "Cl*": "Cl to 1 Ti", "Si*": "Si to 2 Si and 3 Ti"}, "along_the_path": {"before": {"eV_against_the_top_on_the_structures_mesh": -0.02, "parting_Si1–Cl2_Å": 2.31, "bonded": "Si to 1 Si and 3 Ti; Cl to 1 Ti"}, "top": {"eV_against_the_top_on_the_structures_mesh": 0.0, "parting_Si1–Cl2_Å": 2.63, "bonded": "Si to 2 Si and 2 Ti; Cl to 1 Ti"}, "after": {"eV_against_the_top_on_the_structures_mesh": -0.13, "parting_Si1–Cl2_Å": 3.59, "bonded": "Si to 2 Si and 2 Ti; Cl to 1 Ti"}}, "at_the_top": {"bonds_to_the_slab_Å": {"Si1–Ti(s)": [2.5, 2.68], "Si1–Si(s)": [2.52, 2.89], "Cl2–Ti(s)": [2.38]}, "own_bonds_Å": {"Si1–Cl2": 2.63}, "bader_charge_e": -0.71, "bader_charges_e": {"Si1": -0.1, "Cl2": -0.61}, "work_function_eV": {"clean": 4.59, "with_it": 5.0}, "d_band_centre_of_the_bonded_atoms_when_clean_eV": 1.03, "largest_move_of_a_slab_atom_Å": 0.29, "wavenumbers_cm-1": "67i 79 96 178 242 269", "structure_Å": "Si1 0.00 0.00 1.22; Cl2 0.03 -2.48 2.11; Si(s) -0.95 -1.07 -0.86; Ti(s) 1.40 0.12 -0.84; Ti(s) -1.57 1.49 -0.37; Si(s) 0.75 2.51 -0.01; Ti(s) 0.68 -2.87 -0.14"}}, "run_times": ["a search for a fragment's poses with the learned potential PET-MAD (66 atoms): 126 s on 16 vCPUs (Intel Xeon).", "a search for a step's saddles with the learned potential PET-MAD (66 atoms): 235 s on 16 vCPUs (AMD EPYC).", "rev-vdW-DF2 search for a saddle and its ends in our DFT code, with the learned potential PET-MAD choosing the steps (66 atoms): 252 s on 16 vCPUs (AMD EPYC).", "rev-vdW-DF2 relaxation of a slab in our DFT code (64 atoms): 52 s on 16 vCPUs (Intel Xeon).", "rev-vdW-DF2 single point on a slab in our DFT code, with a search for lower electronic states, 3 runs (64 to 66 atoms): 15 to 281 s each on 16 vCPUs (AMD EPYC, Intel Xeon).", "r²SCAN+rVV10 single point on a slab in our DFT code, with a search for lower electronic states, 2 runs (64 to 66 atoms): 170 to 273 s each on 16 vCPUs (Intel Xeon).", "optB88-vdW single point on a slab in our DFT code, with a search for lower electronic states, 2 runs (64 to 66 atoms): 37 to 52 s each on 16 vCPUs (Intel Xeon).", "RPBE single point on a slab in our DFT code, with a search for lower electronic states, 2 runs (64 to 66 atoms): 21 to 58 s each on 16 vCPUs (AMD EPYC, Intel Xeon).", "searches for saddles and their ends with a learned potential, and not DFT (66 atoms): 15 s on one shared H100.", "rev-vdW-DF2 force constants of an adsorbate by finite differences in our DFT code (66 atoms): 89 s on 16 vCPUs (AMD EPYC)."]}